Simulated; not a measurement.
{"formula": "Y3NCl6", "space_group": "P-1", "property": "spin–orbit splittings at the band edges", "method": {"name": "r²SCAN with spin–orbit coupling", "program": "dft", "known_error": "In our tests on 11 semiconductors with no atom heavier than tellurium, r²SCAN's split-off energies were typically 5% under the measured ones (in Carrier and Wei, arXiv:cond-mat/0403409), while its gaps are usually too narrow, and its spin splittings have had only one test against measurement (Sakano et al., arXiv:1205.3005)."}, "notes": ["The bands, and so the gap, were made self-consistent with spin–orbit coupling, with no atom moved.", "The crystal has an inversion, which with time reversal keeps every level twofold, so no band's spins are split.", "Coordinates of k are in the reciprocal axes of the conventional cell.", "The remaining notes are on the crystal's structure and ground state.", "The gap of a halide in r²SCAN is typically 25 to 35% too narrow, by our tests."], "structure": {"cell": {"a": 7.031, "b": 8.107, "c": 9.721, "alpha": 76.09, "beta": 70.98, "gamma": 65.71}, "sites": [["Y", "2i", 0.2623, 0.0803, 0.1252], ["Y", "2i", 0.2818, 0.0696, 0.7237], ["Y", "2i", 0.4095, 0.4094, 0.8186], ["N", "2i", 0.4068, 0.1303, 0.8803], ["Cl", "1a", 0, 0, 0], ["Cl", "1c", 0, 0.5, 0], ["Cl", "2i", 0.1652, 0.7607, 0.2879], ["Cl", "2i", 0.1761, 0.7806, 0.7061], ["Cl", "2i", 0.2864, 0.3935, 0.5944], ["Cl", "2i", 0.3025, 0.0813, 0.4093], ["Cl", "2i", 0.4637, 0.3258, 0.1057]], "relaxed_in": "r²SCAN", "starting_structure": "a guess, made by putting other elements into another crystal's structure, and relaxing or resizing it with learned potentials"}, "values": {"r²SCAN_gap_without_the_coupling_eV": 4.15, "r²SCAN_gap_with_the_coupling_eV": 4.15, "valence_top_at": "near k = (0.13, 0.13, 0.54)", "conduction_bottom_at": "zone-boundary point k = (0.5, 0, 0)", "valence_spin_splitting_meV": 0, "valence_spin_splitting_coefficient_α_eV_Å": 0, "conduction_spin_splitting_meV": 0, "conduction_spin_splitting_coefficient_α_eV_Å": 0}, "ground_state": {"method": "r²SCAN", "program": "dft", "energy_above_hull_meV_per_atom": 3, "magnetic_order": "none"}, "notes_on_the_results": {"notes": ["Without the coupling, neither edge is a threefold level that lies clear of the other bands, so no split-off energy is given."]}, "run_times": {"this_property": ["r²SCAN+SOC single point with band energies (20 atoms, 24 k-points, with a search for the band edges over many further k-points): 18 s on 16 vCPUs (AMD EPYC)."]}}